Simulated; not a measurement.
{"formula": "AuTeI", "space_group": "P2_1/c", "property": "relaxed structure and ground state", "method": {"name": "rev-vdW-DF2", "program": "VASP 6.6.1", "in_general": "The crystal is relaxed with density functional theory in VASP, a plane-wave PAW code, using rev-vdW-DF2, a nonlocal van der Waals functional, with spin. DFT starts from a learned potential's guess (PET-MAD or PET-OMat) where that lies near the starting structure, and from the starting structure too where the guess goes far. A few collinear magnetic orders are tried wherever a moment survives, and the relaxation keeps the starting symmetry unless such an order lowers it. All this is at 0 K, for perfectly ordered crystals, without zero-point energy, spin–orbit coupling or a Hubbard U. VASP gives the energies, forces and stresses, and our own optimiser moves the atoms and the cell, with the stress corrected for the finite cutoff.", "caveats": ["Spin–orbit coupling, which is left out, may narrow this gap. In our tests on 207 iodides, pooled over methods from PBE and r²SCAN to hybrids and G₀W₀, it took 0.2 eV off the gap in the median, and up to 0.5."]}, "values": {"volume_Å3_per_atom": 32.77, "density_g_per_cm3": 7.62, "formation_energy_eV_per_atom": -0.093, "band_gap_eV": 0.8, "least_direct_gap_eV": 0.85, "magnetic_order": "none"}, "structure": {"cell": {"a": 7.19, "b": 7.672, "c": 7.404, "beta": 105.64}, "sites": [["Au", "4e", 0.0308, 0.1375, 0.2683], ["Te", "4e", 0.1824, 0.6359, 0.9866], ["I", "4e", 0.3254, 0.0874, 0.1085]], "relaxed_in": "rev-vdW-DF2", "starting_structure": "a measured one from the Crystallography Open Database", "before_relaxation": {"space_group": "P2_1/c", "cell": {"a": 7.313, "b": 7.624, "c": 7.255, "beta": 106.26}, "sites": [["Au", "4e", 0.0346, 0.1395, 0.263], ["Te", "4e", 0.172, 0.6301, 0.991], ["I", "4e", 0.3242, 0.0857, 0.1108]]}}, "measured": ["Measured at an unlisted temperature: a = 7.313 Å, b = 7.624 Å, c = 7.255 Å and β = 106.26° (Fenner and Mootz, Journal of Solid State Chemistry, 1978; COD 1510182). The relaxed volume is 1.3% larger. In the measured cell, the relaxed fractional coordinates put every atom within 0.11 Å of its measured place."], "notes_on_the_results": {"notes": ["Relaxed AuTeI: space group P2_1/c, 12 atoms in the primitive cell, 32.77 Å³ per atom, 7.62 g/cm³", "Neighbours: Au has 3 Te (1 at 2.67, 1 at 2.69 and 1 at 2.72 Å) and 2 I at 2.72 and 3.52 Å [AuTe₃I square, angles 79 to 99°; 1 more I at 3.67 Å]. Te has 3 Au (1 at 2.67, 1 at 2.69 and 1 at 2.72 Å). I has 2 Au at 2.72 and 3.52 Å (81° apart). The shortest Au–Au distance is 3.86 Å.", "The strongest bonds, judged by their lengths, form layers, and the shortest contact between those is I–I at 3.59 Å.", "DFT ends in this structure both from the starting structure and from a learned potential's guess.", "Formation energy: −0.093 eV per atom, from fcc Au (space group Fm-3m), trigonal Te (space group P3_121) and solid I₂ (space group Cmce).", "Magnetism: no moments survive from a start with parallel spins.", "Band gap (rev-vdW-DF2): 0.80 eV, indirect, from the zone-boundary point k = (0.5, 0, 0) to a point near k = (0.48, 0.08, −0.31). At their nearest, the two edges' k-points lie 0.29 Å⁻¹ apart. The least direct gap is 0.85 eV, at the zone-boundary point k = (0.5, 0, 0). Spin–orbit coupling, which is left out, may narrow this gap. In our tests on 207 iodides, pooled over methods from PBE and r²SCAN to hybrids and G₀W₀, it took 0.2 eV off the gap in the median, and up to 0.5. Here k is in the reciprocal axes of the conventional cell."]}, "run_times": {"this_calculation": ["VASP, rev-vdW-DF2 single point, 4 runs (12 atoms): from 76 s (16 k-points, spin-polarised, light settings) to 2.8 min (64 k-points) on 16 vCPUs (AMD EPYC), summing to 7.6 min.", "The learned potential PET-OMat, finite-difference Hessian to precondition DFT's relaxation, 5 runs (12 atoms): 10 to 11 s each on 4 vCPUs (AMD EPYC), summing to 53 s.", "VASP, rev-vdW-DF2 relaxation, 5 runs (12 atoms): from 2.6 min (16 k-points, 3 steps) to 5.3 min (16 k-points, 8 steps) on 16 vCPUs, summing to 18 min.", "VASP, rev-vdW-DF2 single point with band energies (12 atoms, 48 k-points, bands at 219 k-points): 10 min on 16 vCPUs (AMD EPYC).", "Together these used 9.6 vCPU-hours."]}}